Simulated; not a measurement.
{"formula": "Ca2RhO4", "space_group": "Cmmm", "property": "magnetic ordering temperature, exchange couplings and magnons", "method": {"name": "r²SCAN linear response, with a classical Monte Carlo", "program": "The DFT code and UppASD 6.0.2"}, "notes": ["These values belong to the calculated collinear order, which may well not be the real one, and another order would have others.", "The spins are turned slightly, with all the electrons free to relax, and the energy is mapped on E = −Σ J e·e over pairs of unit vectors, so a positive J favours parallel spins.", "The Curie–Weiss temperature is much rougher than an ordering temperature, and can have the wrong sign where couplings compete.", "A coupling's neighbours are the number of such pairs that an atom of its first site has, on average.", "An element's sites are numbered as they come in the structure.", "The remaining notes are on the crystal's structure and ground state.", "Without a U, r²SCAN can turn an insulating oxide or halide with moments into a metal.", "r²SCAN can give a metal moments that are too large, or that the real one lacks, and can choose the wrong order."], "caution": "Some of these results are doubtful; see the notes after them.", "structure": {"cell": {"a": 6.779, "b": 9.112, "c": 3.199}, "sites": [["Ca", "4e", 0.25, 0.25, 0], ["Rh", "2c", 0.5, 0, 0.5], ["O", "4g", 0.3151, 0, 0], ["O", "4j", 0, 0.2772, 0.5]], "relaxed_in": "r²SCAN", "starting_structure": "a calculated one from the Open Quantum Materials Database"}, "values": {"neel_temperature_K": 24, "mean_field_temperature_K": 276, "curie_weiss_temperature_K": 276, "model_keeps_the_order": true, "magnon_bandwidth_meV": 326, "mean_spins_with_what_they_induce_μB": {"Rh": 0.99}, "chief_couplings": [{"pair": "Rh–Rh", "distance_Å": 3.2, "neighbours": 2, "spins": "parallel", "J_meV": 39.8}, {"pair": "Rh–Rh", "distance_Å": 5.68, "neighbours": 2, "spins": "opposed", "J_meV": -1.3}, {"pair": "Rh–Rh", "distance_Å": 5.68, "neighbours": 2, "spins": "parallel", "J_meV": -0.3}, {"pair": "Rh–Rh", "distance_Å": 6.4, "neighbours": 2, "spins": "parallel", "J_meV": -4.2}, {"pair": "Rh–Rh", "distance_Å": 6.52, "neighbours": 8, "spins": "half opposed", "J_meV": 0.37}]}, "ground_state": {"method": "r²SCAN", "program": "dft", "energy_above_hull_meV_per_atom": 25, "magnetic_order": "antiferromagnetic", "kind_of_order_is_decided_in_this_method": false}, "notes_on_the_results": {"notes": ["An oxide or a halide without a gap is often a false metal, whose couplings can be far from the real crystal's.", "In this calculation it is a metal. The moment on O1 (0.11 μB) counts as induced, and not as a spin. Induced moments are by Hirshfeld's partitioning.", "All of one atom's couplings add up to: Rh +71.3 meV. In such a sum each counts as positive where it favours this order. The model fades them out between 12 and 24 Å, and each sum is of the faded ones, though the chief couplings are given whole. In the model, parallel spins lie 0.09 meV per spin above this order, with the structure held.", "In the model this order is stable against every small turn, so no spiral, canting or other order lies lower.", "In one direction its order has next to no stiffness, since its layers or chains are hardly coupled or since couplings cancel, and a lone layer or chain of such spins never quite orders. So the Monte Carlo's figure is only an estimate: the temperature at which the order spreads across the finite sample that was simulated, or across one of its layers. Whether and where the real crystal orders would depend on its anisotropy and on quantum fluctuations, which are left out.", "The magnons are from linear spin-wave theory without anisotropy, and a softer mode lies below the long waves, so no speed is given for them. The higher magnons would be broadened by the electrons' spin flips. The model holds these small moments at a fixed size, so its magnons may be far off.", "The response is on a k-mesh of 486 points, with a smearing of 0.1 eV. The DFT code warned that this smearing is too wide for a gap on that mesh, so the couplings may be far from those at 0 K.", "Moments this small change their size as they turn, which the model leaves out, so the temperatures may be wrong by a factor of two or more.", "A metal's distant couplings converge slowly. In our test on 142 metals of up to 16 atoms, by the force theorem, a k-mesh 1.5 times as fine, with the couplings faded out by 36 Å, changed the mean-field temperature by a median 1%. It changed those stiffnesses and magnon speeds that we would give as values by a median 3%, and one in ten by over 14%, and it reversed the order's stability against small turns in 9 of the metals.", "The remaining notes are on the crystal's structure and ground state.", "The magnetic order is undecided, since the lowest states are too close to rank with confidence.", "The ground state leaves out spin–orbit coupling, which is strong on Rh, and can change or remove the moments, and with them the order and any gap."]}, "run_times": {"this_property": ["r²SCAN single point (14 atoms, 84 k-points, spin-polarised, light settings): 14 s on 4 vCPUs (AMD EPYC).", "r²SCAN single point with exchange couplings (14 atoms, 486 k-points, spin-polarised): 3.8 min on 16 vCPUs (Intel Xeon).", "UppASD, classical Heisenberg Monte Carlo temperature scan with the model's ground state and spin waves (2 spins and 600 couplings per cell, supercells of some thousands of spins): 7.2 min on 2 vCPUs (Intel Xeon).", "UppASD, classical Heisenberg Monte Carlo temperature scan with the model's ground state and spin waves, repeated with runs 16 times as long (2 spins and 600 couplings per cell, supercells of some thousands of spins): 33 min on 4 vCPUs (AMD EPYC).", "Together these used 3.5 vCPU-hours."]}}